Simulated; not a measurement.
{"material": "amorphous Be₀.₆Nb₀.₄O₁.₆ on GaN", "family": "amorphous insulators on GaN and silicon carbide", "design": {"channel": "GaN", "host": "Be", "guest": "Nb", "share": 0.4, "nitrogen": 0}, "what": "one periodic stack of amorphous Be₀.₆Nb₀.₄O₁.₆ and GaN(0001), with two interfaces", "formula": "Be30Ga120Nb20H18N120O89", "method": "Quenched from the melt with the learned potential PET-MAD, and partly relaxed in r²SCAN with the channel's inner planes held. The barriers use this stack's line-up, HSE06 edges for the channel, and dielectric-dependent PBE0 edges for the vibrating glass. The channel is two mirrored halves, whose backs are capped with hydrogen and face each other across a gap.", "check_against_measurements": {"summary": "Barriers for holes were compared with 18 photoemission values from three groups, mostly of simple oxides on GaN. A change of insulator within one group's values was 0.63 eV off, against 1.03 eV for predicting no change, but among the metal oxides alone it was hardly better than predicting no change. Barriers for electrons failed the same check (1.6 eV off, no better than no change), and oxynitrides, the interface's own dipole and the other properties are unchecked.", "properties": {"barrier for holes": {"bar": "missed, with an error in a change of 0.63 eV, where 0.5 was allowed and predicting no change gives 1.03", "least_change_taken_as_resolved": "0.65 eV"}}, "failed": {"barrier for electrons": "an error in a change of 1.63 eV, against a bar of 0.50 and 1.60 for predicting no change"}}, "known_limit": "Against 12 measured cases on GaN and SiC, ten of this method's conduction edges were within about 0.8 eV, as often high as low. MgO's was about 3 eV too low, and that of an oxide of Al and Ti 1.5 eV too high. So a change in the barrier for electrons between insulators was no better than predicting none.", "caveats": ["By our own rule, a cell is partly crystallised if its cations' strongest Bragg peak is over half a perfect crystal's. Glassy ones have 0.15 to 0.4 of it, and some lie between.", "The hybrid's gaps of these glasses can miss those of real films by about 2 eV either way. Silica's is 9.9 eV against a measured 8.9 (Afanas'ev and Stesmans, 2000), and MgO's barriers on GaN are 2.3 eV for holes and 0.1 for electrons, against a measured 1.2 and 2.8 (Supardan and colleagues, 2019)."], "quench_ps": 14.1, "partly_crystallised": false, "strongest_bragg_peak_of_the_cations": 0.159, "barriers_ev": {"electrons": 1.554, "holes": 1.179}, "r2scan_gap_at_one_k_point_ev": 2.345, "largest_force_left_ev_angstrom": 0.094, "structure_from_learned_potential": {"lattice_angstrom": [[9.567, 5.524, 0.0], [-9.567, 5.524, 0.0], [0.0, 0.0, 47.559]], "sites_fractional": [["Ga", 0.0012, 0.4986, 0.5913], ["Ga", 0.1686, 0.8369, 0.5899], ["Ga", 0.9975, 0.0074, 0.585], ["Ga", 0.172, 0.3313, 0.5916], ["Ga", 0.332, 0.6673, 0.5881], ["Ga", 0.3294, 0.1626, 0.5881], ["Ga", 0.5017, 0.5001, 0.5892], ["Ga", 0.6683, 0.8363, 0.59], ["Ga", 0.4966, 0.0071, 0.5912], ["Ga", 0.6671, 0.3371, 0.5908], ["Ga", 0.8329, 0.6656, 0.59], ["Ga", 0.8259, 0.1675, 0.5881], ["N", 0.1635, 0.6672, 0.5762], ["N", 0.3312, 0.9977, 0.5749], ["N", 0.1691, 0.1708, 0.574], ["N", 0.334, 0.5004, 0.5767], ["N", 0.501, 0.8386, 0.5781], ["N", 0.4985, 0.3315, 0.5765], ["N", 0.6675, 0.6695, 0.5767], ["N", 0.8263, 0.0012, 0.5742], ["N", 0.6627, 0.1701, 0.5757], ["N", 0.8361, 0.5003, 0.5766], ["N", 0.9993, 0.8362, 0.5777], ["N", 0.0022, 0.3312, 0.5782], ["Ga", 0.1656, 0.6665, 0.5354], ["Ga", 0.3333, 0.9995, 0.5348], ["Ga", 0.1681, 0.1685, 0.5342], ["Ga", 0.3331, 0.4992, 0.5355], ["Ga", 0.5007, 0.8351, 0.536], ["Ga", 0.5002, 0.3327, 0.5355], ["Ga", 0.6669, 0.6673, 0.5355], ["Ga", 0.8315, 0.0001, 0.5341], ["Ga", 0.6654, 0.1671, 0.5352], ["Ga", 0.8338, 0.4993, 0.5357], ["Ga", 0.0003, 0.8329, 0.5355], ["Ga", 0.0011, 0.3333, 0.5361], ["N", 0.0, 0.5, 0.5219], ["N", 0.1667, 0.8333, 0.5219], ["N", 0.0, 0.0, 0.5219], ["N", 0.1667, 0.3333, 0.5219], ["N", 0.3333, 0.6667, 0.5219], ["N", 0.3333, 0.1667, 0.5219], ["N", 0.5, 0.5, 0.5219], ["N", 0.6667, 0.8333, 0.5219], ["N", 0.5, 0.0, 0.5219], ["N", 0.6667, 0.3333, 0.5219], ["N", 0.8333, 0.6667, 0.5219], ["N", 0.8333, 0.1667, 0.5219], ["Ga", 0.0, 0.5, 0.4807], ["Ga", 0.1667, 0.8333, 0.4807], ["Ga", 0.0, 0.0, 0.4807], ["Ga", 0.1667, 0.3333, 0.4807], ["Ga", 0.3333, 0.6667, 0.4807], ["Ga", 0.3333, 0.1667, 0.4807], ["Ga", 0.5, 0.5, 0.4807], ["Ga", 0.6667, 0.8333, 0.4807], ["Ga", 0.5, 0.0, 0.4807], ["Ga", 0.6667, 0.3333, 0.4807], ["Ga", 0.8333, 0.6667, 0.4807], ["Ga", 0.8333, 0.1667, 0.4807], ["N", 0.1667, 0.6667, 0.4673], ["N", 0.3333, 1.0, 0.4673], ["N", 0.1667, 0.1667, 0.4673], ["N", 0.3333, 0.5, 0.4673], ["N", 0.5, 0.8333, 0.4673], ["N", 0.5, 0.3333, 0.4673], ["N", 0.6667, 0.6667, 0.4673], ["N", 0.8333, 1.0, 0.4673], ["N", 0.6667, 0.1667, 0.4673], ["N", 0.8333, 0.5, 0.4673], ["N", 0.0, 0.8333, 0.4673], ["N", 1.0, 0.3333, 0.4673], ["Ga", 0.1667, 0.6667, 0.4261], ["Ga", 0.3333, 1.0, 0.4261], ["Ga", 0.1667, 0.1667, 0.4261], ["Ga", 0.3333, 0.5, 0.4261], ["Ga", 0.5, 0.8333, 0.4261], ["Ga", 0.5, 0.3333, 0.4261], ["Ga", 0.6667, 0.6667, 0.4261], ["Ga", 0.8333, 1.0, 0.4261], ["Ga", 0.6667, 0.1667, 0.4261], ["Ga", 0.8333, 0.5, 0.4261], ["Ga", 0.0, 0.8333, 0.4261], ["Ga", 1.0, 0.3333, 0.4261], ["N", 0.0, 0.5, 0.4127], ["N", 0.1667, 0.8333, 0.4127], ["N", 0.0, 0.0, 0.4127], ["N", 0.1667, 0.3333, 0.4127], ["N", 0.3333, 0.6667, 0.4127], ["N", 0.3333, 0.1667, 0.4127], ["N", 0.5, 0.5, 0.4127], ["N", 0.6667, 0.8333, 0.4127], ["N", 0.5, 0.0, 0.4127], ["N", 0.6667, 0.3333, 0.4127], ["N", 0.8333, 0.6667, 0.4127], ["N", 0.8333, 0.1667, 0.4127], ["Ga", 0.0, 0.5, 0.3715], ["Ga", 0.1667, 0.8333, 0.3715], ["Ga", 0.0, 0.0, 0.3715], ["Ga", 0.1667, 0.3333, 0.3715], ["Ga", 0.3333, 0.6667, 0.3715], ["Ga", 0.3333, 0.1667, 0.3715], ["Ga", 0.5, 0.5, 0.3715], ["Ga", 0.6667, 0.8333, 0.3715], ["Ga", 0.5, 0.0, 0.3715], ["Ga", 0.6667, 0.3333, 0.3715], ["Ga", 0.8333, 0.6667, 0.3715], ["Ga", 0.8333, 0.1667, 0.3715], ["N", 0.1667, 0.6667, 0.3581], ["N", 0.3333, 1.0, 0.3581], ["N", 0.1667, 0.1667, 0.3581], ["N", 0.3333, 0.5, 0.3581], ["N", 0.5, 0.8333, 0.3581], ["N", 0.5, 0.3333, 0.3581], ["N", 0.6667, 0.6667, 0.3581], ["N", 0.8333, 1.0, 0.3581], ["N", 0.6667, 0.1667, 0.3581], ["N", 0.8333, 0.5, 0.3581], ["N", 0.0, 0.8333, 0.3581], ["N", 1.0, 0.3333, 0.3581], ["H", 0.3333, 1.0, 0.3366], ["H", 0.1667, 0.1667, 0.3366], ["H", 0.3333, 0.5, 0.3366], ["H", 0.5, 0.8333, 0.3366], ["H", 0.6667, 0.6667, 0.3366], ["H", 0.6667, 0.1667, 0.3366], ["H", 0.8333, 0.5, 0.3366], ["H", 0.0, 0.8333, 0.3366], ["H", 1.0, 0.3333, 0.3366], ["Ga", 0.9967, 0.4968, 0.9987], ["Ga", 0.1674, 0.8338, 0.9979], ["Ga", 0.0017, 0.003, 0.0], ["Ga", 0.1685, 0.3362, 0.0046], ["Ga", 0.3344, 0.6674, 0.9983], ["Ga", 0.3381, 0.1646, 0.9956], ["Ga", 0.4996, 0.5027, 0.9997], ["Ga", 0.669, 0.8357, 0.0035], ["Ga", 0.4957, 0.9938, 0.0015], ["Ga", 0.6657, 0.3284, 0.0005], ["Ga", 0.8331, 0.6668, 0.0027], ["Ga", 0.8316, 0.166, 0.9997], ["N", 0.1646, 0.6638, 0.0117], ["N", 0.33, 0.9997, 0.0136], ["N", 0.1736, 0.1674, 0.0127], ["N", 0.3358, 0.5047, 0.0141], ["N", 0.4986, 0.8299, 0.0146], ["N", 0.4998, 0.3344, 0.0117], ["N", 0.6663, 0.6663, 0.0146], ["N", 0.8363, 0.003, 0.014], ["N", 0.6647, 0.1617, 0.0143], ["N", 0.8313, 0.4974, 0.0135], ["N", 0.0026, 0.8361, 0.0128], ["N", 0.997, 0.3332, 0.0143], ["Ga", 0.1666, 0.6663, 0.0535], ["Ga", 0.3324, 0.0004, 0.0541], ["Ga", 0.1688, 0.1659, 0.0542], ["Ga", 0.3348, 0.5022, 0.0549], ["Ga", 0.4989, 0.8327, 0.0551], ["Ga", 0.4991, 0.3327, 0.0536], ["Ga", 0.6661, 0.666, 0.0553], ["Ga", 0.8344, 0.0013, 0.0549], ["Ga", 0.6665, 0.1656, 0.0548], ["Ga", 0.8333, 0.499, 0.0546], ["Ga", 0.0018, 0.8345, 0.0543], ["Ga", 0.9986, 0.3335, 0.0549], ["N", 0.0, 0.5, 0.0681], ["N", 0.1667, 0.8333, 0.0681], ["N", 0.0, 0.0, 0.0681], ["N", 0.1667, 0.3333, 0.0681], ["N", 0.3333, 0.6667, 0.0681], ["N", 0.3333, 0.1667, 0.0681], ["N", 0.5, 0.5, 0.0681], ["N", 0.6667, 0.8333, 0.0681], ["N", 0.5, 0.0, 0.0681], ["N", 0.6667, 0.3333, 0.0681], ["N", 0.8333, 0.6667, 0.0681], ["N", 0.8333, 0.1667, 0.0681], ["Ga", 0.0, 0.5, 0.1092], ["Ga", 0.1667, 0.8333, 0.1092], ["Ga", 0.0, 0.0, 0.1092], ["Ga", 0.1667, 0.3333, 0.1092], ["Ga", 0.3333, 0.6667, 0.1092], ["Ga", 0.3333, 0.1667, 0.1092], ["Ga", 0.5, 0.5, 0.1092], ["Ga", 0.6667, 0.8333, 0.1092], ["Ga", 0.5, 0.0, 0.1092], ["Ga", 0.6667, 0.3333, 0.1092], ["Ga", 0.8333, 0.6667, 0.1092], ["Ga", 0.8333, 0.1667, 0.1092], ["N", 0.1667, 0.6667, 0.1227], ["N", 0.3333, 1.0, 0.1227], ["N", 0.1667, 0.1667, 0.1227], ["N", 0.3333, 0.5, 0.1227], ["N", 0.5, 0.8333, 0.1227], ["N", 0.5, 0.3333, 0.1227], ["N", 0.6667, 0.6667, 0.1227], ["N", 0.8333, 1.0, 0.1227], ["N", 0.6667, 0.1667, 0.1227], ["N", 0.8333, 0.5, 0.1227], ["N", 0.0, 0.8333, 0.1227], ["N", 1.0, 0.3333, 0.1227], ["Ga", 0.1667, 0.6667, 0.1638], ["Ga", 0.3333, 1.0, 0.1638], ["Ga", 0.1667, 0.1667, 0.1638], ["Ga", 0.3333, 0.5, 0.1638], ["Ga", 0.5, 0.8333, 0.1638], ["Ga", 0.5, 0.3333, 0.1638], ["Ga", 0.6667, 0.6667, 0.1638], ["Ga", 0.8333, 1.0, 0.1638], ["Ga", 0.6667, 0.1667, 0.1638], ["Ga", 0.8333, 0.5, 0.1638], ["Ga", 0.0, 0.8333, 0.1638], ["Ga", 1.0, 0.3333, 0.1638], ["N", 0.0, 0.5, 0.1773], ["N", 0.1667, 0.8333, 0.1773], ["N", 0.0, 0.0, 0.1773], ["N", 0.1667, 0.3333, 0.1773], ["N", 0.3333, 0.6667, 0.1773], ["N", 0.3333, 0.1667, 0.1773], ["N", 0.5, 0.5, 0.1773], ["N", 0.6667, 0.8333, 0.1773], ["N", 0.5, 0.0, 0.1773], ["N", 0.6667, 0.3333, 0.1773], ["N", 0.8333, 0.6667, 0.1773], ["N", 0.8333, 0.1667, 0.1773], ["Ga", 0.0, 0.5, 0.2184], ["Ga", 0.1667, 0.8333, 0.2184], ["Ga", 0.0, 0.0, 0.2184], ["Ga", 0.1667, 0.3333, 0.2184], ["Ga", 0.3333, 0.6667, 0.2184], ["Ga", 0.3333, 0.1667, 0.2184], ["Ga", 0.5, 0.5, 0.2184], ["Ga", 0.6667, 0.8333, 0.2184], ["Ga", 0.5, 0.0, 0.2184], ["Ga", 0.6667, 0.3333, 0.2184], ["Ga", 0.8333, 0.6667, 0.2184], ["Ga", 0.8333, 0.1667, 0.2184], ["N", 0.1667, 0.6667, 0.2319], ["N", 0.3333, 1.0, 0.2319], ["N", 0.1667, 0.1667, 0.2319], ["N", 0.3333, 0.5, 0.2319], ["N", 0.5, 0.8333, 0.2319], ["N", 0.5, 0.3333, 0.2319], ["N", 0.6667, 0.6667, 0.2319], ["N", 0.8333, 1.0, 0.2319], ["N", 0.6667, 0.1667, 0.2319], ["N", 0.8333, 0.5, 0.2319], ["N", 0.0, 0.8333, 0.2319], ["N", 1.0, 0.3333, 0.2319], ["H", 0.3333, 1.0, 0.2533], ["H", 0.1667, 0.1667, 0.2533], ["H", 0.3333, 0.5, 0.2533], ["H", 0.5, 0.8333, 0.2533], ["H", 0.6667, 0.6667, 0.2533], ["H", 0.6667, 0.1667, 0.2533], ["H", 0.8333, 0.5, 0.2533], ["H", 0.0, 0.8333, 0.2533], ["H", 1.0, 0.3333, 0.2533], ["O", 0.4591, 0.2656, 0.9056], ["Be", 0.9722, 0.0136, 0.7992], ["O", 0.0745, 0.5205, 0.8816], ["Be", 0.5631, 0.6832, 0.6803], ["O", 0.0824, 0.8007, 0.6869], ["Be", 0.1063, 0.6641, 0.7968], ["O", 0.2677, 0.1068, 0.6243], ["Nb", 0.4097, 0.8075, 0.7153], ["O", 0.1866, 0.8255, 0.9598], ["O", 0.367, 0.7077, 0.9591], ["O", 0.7766, 0.0453, 0.9001], ["Be", 0.8669, 0.2028, 0.8906], ["Nb", 0.0541, 0.2104, 0.9435], ["O", 0.2049, 0.8419, 0.6292], ["Be", 0.128, 0.9673, 0.6861], ["Nb", 0.5395, 0.7104, 0.9423], ["Be", 0.0632, 0.1492, 0.869], ["O", 0.2084, 0.234, 0.9207], ["O", 0.8532, 0.1874, 0.9607], ["Be", 0.0176, 0.4138, 0.6567], ["O", 0.4375, 0.3546, 0.8052], ["O", 0.5625, 0.9975, 0.8226], ["Nb", 0.8439, 0.0455, 0.645], ["O", 0.1905, 0.8253, 0.8097], ["Be", 0.3922, 0.8076, 0.8974], ["Nb", 0.527, 0.3556, 0.765], ["O", 0.176, 0.6003, 0.7771], ["Be", 0.0704, 0.9319, 0.8931], ["Be", 0.1678, 0.5007, 0.7997], ["O", 0.5407, 0.2024, 0.7866], ["O", 0.6724, 0.6883, 0.9161], ["O", 0.1626, 0.3513, 0.7956], ["Be", 0.2643, 0.3237, 0.8926], ["O", 0.771, 0.7165, 0.7739], ["O", 0.0168, 0.2221, 0.7267], ["Nb", 0.6633, 0.8924, 0.8239], ["O", 0.6576, 0.2745, 0.9628], ["O", 0.8378, 0.514, 0.6812], ["O", 0.2928, 0.8405, 0.9139], ["O", 0.3474, 0.7915, 0.6753], ["Be", 0.823, 0.9583, 0.8817], ["O", 0.8918, 0.6707, 0.7314], ["Be", 0.1498, 0.1349, 0.6353], ["O", 0.6764, 0.3384, 0.6297], ["O", 0.4956, 0.5467, 0.9619], ["O", 0.4635, 0.9971, 0.7192], ["O", 0.4814, 0.0566, 0.6279], ["Nb", 0.5734, 0.2147, 0.8889], ["Be", 0.3366, 0.841, 0.9499], ["Be", 0.3255, 0.0186, 0.6401], ["O", 0.133, 0.5628, 0.8253], ["O", 0.3763, 0.1617, 0.9571], ["Nb", 0.2266, 0.5718, 0.8595], ["O", 0.4121, 0.5697, 0.6729], ["Be", 0.2878, 0.9517, 0.8902], ["O", 0.5759, 0.7278, 0.804], ["Nb", 0.8179, 0.6558, 0.9268], ["O", 0.4674, 0.9789, 0.9637], ["Be", 0.9721, 0.9919, 0.7375], ["O", 0.2165, 0.0104, 0.9123], ["O", 0.4489, 0.7237, 0.7446], ["O", 0.5072, 0.5299, 0.7613], ["Nb", 0.2088, 0.6915, 0.65], ["O", 0.522, 0.4906, 0.6275], ["O", 0.1098, 0.1106, 0.8191], ["O", 0.9813, 0.9976, 0.8815], ["O", 0.0822, 0.0299, 0.7131], ["Nb", 0.0638, 0.1799, 0.6917], ["O", 0.3299, 0.1024, 0.8269], ["O", 0.1495, 0.8932, 0.867], ["O", 0.9484, 0.4698, 0.96], ["O", 0.3111, 0.0463, 0.6754], ["Be", 0.5091, 0.1278, 0.9517], ["O", 0.3196, 0.6564, 0.6267], ["O", 0.6709, 0.8438, 0.9641], ["O", 0.1621, 0.3535, 0.9662], ["Be", 0.3929, 0.5657, 0.7502], ["O", 0.234, 0.464, 0.7431], ["Nb", 0.0005, 0.6289, 0.7057], ["O", 0.9977, 0.2434, 0.8711], ["Nb", 0.513, 0.1364, 0.8228], ["O", 0.5846, 0.8117, 0.6969], ["Be", 0.8127, 0.7437, 0.7428], ["O", 0.621, 0.1788, 0.6748], ["Be", 0.3099, 0.1622, 0.9268], ["Be", 0.6167, 0.661, 0.78], ["Be", 0.6358, 0.9986, 0.9144], ["Be", 0.7419, 0.8956, 0.7056], ["O", 0.5097, 0.27, 0.7284], ["Be", 0.6278, 0.1811, 0.6408], ["Nb", 0.8183, 0.3269, 0.9377], ["O", 0.983, 0.5086, 0.7379], ["O", 0.8311, 0.6775, 0.9643], ["Nb", 0.477, 0.1541, 0.6964], ["O", 0.0781, 0.0516, 0.6632], ["O", 0.2285, 0.3172, 0.6296], ["O", 0.7201, 0.8762, 0.6283], ["O", 0.998, 0.7885, 0.9136], ["O", 0.8325, 0.016, 0.6839], ["O", 0.7684, 0.4726, 0.9211], ["O", 0.3021, 0.2568, 0.7556], ["Be", 0.8871, 0.5535, 0.7578], ["O", 0.6207, 0.2762, 0.8483], ["O", 0.0176, 0.0661, 0.7668], ["Nb", 0.1443, 0.9354, 0.8289], ["O", 0.0345, 0.5023, 0.6293], ["O", 0.4393, 0.0422, 0.8744], ["O", 0.8207, 0.8739, 0.7293], ["O", 0.9579, 0.6366, 0.7858], ["O", 0.2145, 0.6993, 0.723], ["O", 0.2505, 0.3044, 0.6883], ["O", 0.9663, 0.8634, 0.81], ["Nb", 0.383, 0.4078, 0.6574], ["Be", 0.0774, 0.386, 0.8921], ["O", 0.0059, 0.0434, 0.9617], ["O", 0.2468, 0.451, 0.8912], ["Nb", 0.1503, 0.2716, 0.7585], ["O", 0.2339, 0.2338, 0.8652], ["O", 0.3649, 0.751, 0.8674], ["O", 0.5917, 0.1145, 0.9221], ["O", 0.9816, 0.3046, 0.9192], ["O", 0.7178, 0.867, 0.8586], ["O", 0.9981, 0.0897, 0.6194], ["O", 0.7835, 0.2887, 0.8945], ["O", 0.6733, 0.6399, 0.6744], ["O", 0.7648, 0.1451, 0.6277], ["O", 0.7129, 0.4512, 0.7629], ["Nb", 0.7087, 0.5128, 0.6557], ["Be", 0.1484, 0.5627, 0.7459], ["Nb", 0.2757, 0.3, 0.8255], ["O", 0.3122, 0.4735, 0.8379], ["Be", 0.8938, 0.7282, 0.7917], ["O", 0.8261, 0.0034, 0.8066], ["O", 0.506, 0.3467, 0.6721], ["O", 0.09, 0.544, 0.6777], ["Be", 0.1616, 0.8575, 0.9289], ["O", 0.5259, 0.8375, 0.9138], ["O", 0.9919, 0.2619, 0.6631], ["O", 0.8228, 0.6338, 0.6279]]}, "structure_after_r2scan": {"lattice_angstrom": [[9.567, 5.524, 0.0], [-9.567, 5.524, 0.0], [0.0, 0.0, 47.559]], "sites_fractional": [["Ga", 0.0027, 0.4967, 0.5913], ["Ga", 0.1701, 0.8349, 0.5902], ["Ga", 0.9983, 0.0053, 0.5853], ["Ga", 0.1737, 0.3298, 0.5919], ["Ga", 0.3336, 0.6655, 0.5881], ["Ga", 0.3303, 0.1608, 0.5885], ["Ga", 0.5029, 0.4987, 0.5897], ["Ga", 0.6687, 0.8346, 0.5903], ["Ga", 0.4976, 0.0056, 0.5913], ["Ga", 0.6678, 0.3357, 0.5909], ["Ga", 0.8337, 0.6638, 0.5904], ["Ga", 0.8262, 0.1663, 0.5881], ["N", 0.1651, 0.6658, 0.5763], ["N", 0.332, 0.9962, 0.575], ["N", 0.1696, 0.1689, 0.5743], ["N", 0.3352, 0.4984, 0.5767], ["N", 0.502, 0.8374, 0.5781], ["N", 0.4993, 0.3303, 0.5767], ["N", 0.6686, 0.6682, 0.5769], ["N", 0.8275, 0.0002, 0.5745], ["N", 0.6632, 0.1689, 0.5757], ["N", 0.8372, 0.4989, 0.5768], ["N", 0.0005, 0.8344, 0.5779], ["N", 0.0032, 0.3291, 0.5782], ["Ga", 0.1658, 0.6665, 0.5355], ["Ga", 0.3334, 0.9994, 0.5349], ["Ga", 0.1682, 0.1685, 0.5344], ["Ga", 0.3332, 0.4989, 0.5356], ["Ga", 0.5009, 0.8351, 0.5361], ["Ga", 0.5002, 0.3326, 0.5356], ["Ga", 0.667, 0.6672, 0.5356], ["Ga", 0.8316, 1.0, 0.5343], ["Ga", 0.6654, 0.167, 0.5352], ["Ga", 0.8339, 0.4992, 0.5358], ["Ga", 0.0004, 0.8326, 0.5357], ["Ga", 0.0013, 0.333, 0.5362], ["N", 0.0, 0.5, 0.5219], ["N", 0.1667, 0.8333, 0.5219], ["N", 0.0, 0.0, 0.5219], ["N", 0.1667, 0.3333, 0.5219], ["N", 0.3333, 0.6667, 0.5219], ["N", 0.3333, 0.1667, 0.5219], ["N", 0.5, 0.5, 0.5219], ["N", 0.6667, 0.8333, 0.5219], ["N", 0.5, 0.0, 0.5219], ["N", 0.6667, 0.3333, 0.5219], ["N", 0.8333, 0.6667, 0.5219], ["N", 0.8333, 0.1667, 0.5219], ["Ga", 0.0, 0.5, 0.4807], ["Ga", 0.1667, 0.8333, 0.4807], ["Ga", 0.0, 0.0, 0.4807], ["Ga", 0.1667, 0.3333, 0.4807], ["Ga", 0.3333, 0.6667, 0.4807], ["Ga", 0.3333, 0.1667, 0.4807], ["Ga", 0.5, 0.5, 0.4807], ["Ga", 0.6667, 0.8333, 0.4807], ["Ga", 0.5, 0.0, 0.4807], ["Ga", 0.6667, 0.3333, 0.4807], ["Ga", 0.8333, 0.6667, 0.4807], ["Ga", 0.8333, 0.1667, 0.4807], ["N", 0.1667, 0.6667, 0.4673], ["N", 0.3333, 1.0, 0.4673], ["N", 0.1667, 0.1667, 0.4673], ["N", 0.3333, 0.5, 0.4673], ["N", 0.5, 0.8333, 0.4673], ["N", 0.5, 0.3333, 0.4673], ["N", 0.6667, 0.6667, 0.4673], ["N", 0.8333, 1.0, 0.4673], ["N", 0.6667, 0.1667, 0.4673], ["N", 0.8333, 0.5, 0.4673], ["N", 0.0, 0.8333, 0.4673], ["N", 1.0, 0.3333, 0.4673], ["Ga", 0.1667, 0.6667, 0.4261], ["Ga", 0.3333, 1.0, 0.4261], ["Ga", 0.1667, 0.1667, 0.4261], ["Ga", 0.3333, 0.5, 0.4261], ["Ga", 0.5, 0.8333, 0.4261], ["Ga", 0.5, 0.3333, 0.4261], ["Ga", 0.6667, 0.6667, 0.4261], ["Ga", 0.8333, 1.0, 0.4261], ["Ga", 0.6667, 0.1667, 0.4261], ["Ga", 0.8333, 0.5, 0.4261], ["Ga", 0.0, 0.8333, 0.4261], ["Ga", 1.0, 0.3333, 0.4261], ["N", 0.0, 0.5, 0.4127], ["N", 0.1667, 0.8333, 0.4127], ["N", 0.0, 0.0, 0.4127], ["N", 0.1667, 0.3333, 0.4127], ["N", 0.3333, 0.6667, 0.4127], ["N", 0.3333, 0.1667, 0.4127], ["N", 0.5, 0.5, 0.4127], ["N", 0.6667, 0.8333, 0.4127], ["N", 0.5, 0.0, 0.4127], ["N", 0.6667, 0.3333, 0.4127], ["N", 0.8333, 0.6667, 0.4127], ["N", 0.8333, 0.1667, 0.4127], ["Ga", 0.0, 0.5, 0.3715], ["Ga", 0.1667, 0.8333, 0.3715], ["Ga", 0.0, 0.0, 0.3715], ["Ga", 0.1667, 0.3333, 0.3715], ["Ga", 0.3333, 0.6667, 0.3715], ["Ga", 0.3333, 0.1667, 0.3715], ["Ga", 0.5, 0.5, 0.3715], ["Ga", 0.6667, 0.8333, 0.3715], ["Ga", 0.5, 0.0, 0.3715], ["Ga", 0.6667, 0.3333, 0.3715], ["Ga", 0.8333, 0.6667, 0.3715], ["Ga", 0.8333, 0.1667, 0.3715], ["N", 0.1667, 0.6667, 0.3581], ["N", 0.3333, 1.0, 0.3581], ["N", 0.1667, 0.1667, 0.3581], ["N", 0.3333, 0.5, 0.3581], ["N", 0.5, 0.8333, 0.3581], ["N", 0.5, 0.3333, 0.3581], ["N", 0.6667, 0.6667, 0.3581], ["N", 0.8333, 1.0, 0.3581], ["N", 0.6667, 0.1667, 0.3581], ["N", 0.8333, 0.5, 0.3581], ["N", 0.0, 0.8333, 0.3581], ["N", 1.0, 0.3333, 0.3581], ["H", 0.3333, 1.0, 0.3366], ["H", 0.1667, 0.1667, 0.3366], ["H", 0.3333, 0.5, 0.3366], ["H", 0.5, 0.8333, 0.3366], ["H", 0.6667, 0.6667, 0.3366], ["H", 0.6667, 0.1667, 0.3366], ["H", 0.8333, 0.5, 0.3366], ["H", 0.0, 0.8333, 0.3366], ["H", 1.0, 0.3333, 0.3366], ["Ga", 0.996, 0.497, 0.9987], ["Ga", 0.1674, 0.8345, 0.9982], ["Ga", 0.0014, 0.0035, 0.0002], ["Ga", 0.1677, 0.3359, 0.0046], ["Ga", 0.3341, 0.6681, 0.9983], ["Ga", 0.3382, 0.1652, 0.9958], ["Ga", 0.4996, 0.5039, 0.9996], ["Ga", 0.6685, 0.8361, 0.0034], ["Ga", 0.4957, 0.9945, 0.0015], ["Ga", 0.6657, 0.3292, 0.0008], ["Ga", 0.8328, 0.6672, 0.0026], ["Ga", 0.8315, 0.1665, 0.9997], ["N", 0.1644, 0.664, 0.0118], ["N", 0.3302, 0.0005, 0.0138], ["N", 0.1732, 0.1678, 0.0129], ["N", 0.3351, 0.5048, 0.014], ["N", 0.4984, 0.8304, 0.0147], ["N", 0.4999, 0.3355, 0.0118], ["N", 0.6663, 0.6672, 0.0145], ["N", 0.836, 0.0033, 0.0141], ["N", 0.6648, 0.1621, 0.0144], ["N", 0.8315, 0.4984, 0.0136], ["N", 0.0021, 0.8364, 0.0128], ["N", 0.9968, 0.3336, 0.0144], ["Ga", 0.1665, 0.6662, 0.0535], ["Ga", 0.3324, 0.0006, 0.0541], ["Ga", 0.1687, 0.166, 0.0542], ["Ga", 0.3347, 0.5023, 0.0548], ["Ga", 0.4989, 0.8329, 0.055], ["Ga", 0.4991, 0.333, 0.0536], ["Ga", 0.6661, 0.6662, 0.0552], ["Ga", 0.8343, 0.0014, 0.0549], ["Ga", 0.6665, 0.1656, 0.0548], ["Ga", 0.8333, 0.4991, 0.0546], ["Ga", 0.0016, 0.8345, 0.0543], ["Ga", 0.9985, 0.3336, 0.0549], ["N", 0.0, 0.5, 0.0681], ["N", 0.1667, 0.8333, 0.0681], ["N", 0.0, 0.0, 0.0681], ["N", 0.1667, 0.3333, 0.0681], ["N", 0.3333, 0.6667, 0.0681], ["N", 0.3333, 0.1667, 0.0681], ["N", 0.5, 0.5, 0.0681], ["N", 0.6667, 0.8333, 0.0681], ["N", 0.5, 0.0, 0.0681], ["N", 0.6667, 0.3333, 0.0681], ["N", 0.8333, 0.6667, 0.0681], ["N", 0.8333, 0.1667, 0.0681], ["Ga", 0.0, 0.5, 0.1092], ["Ga", 0.1667, 0.8333, 0.1092], ["Ga", 0.0, 0.0, 0.1092], ["Ga", 0.1667, 0.3333, 0.1092], ["Ga", 0.3333, 0.6667, 0.1092], ["Ga", 0.3333, 0.1667, 0.1092], ["Ga", 0.5, 0.5, 0.1092], ["Ga", 0.6667, 0.8333, 0.1092], ["Ga", 0.5, 0.0, 0.1092], ["Ga", 0.6667, 0.3333, 0.1092], ["Ga", 0.8333, 0.6667, 0.1092], ["Ga", 0.8333, 0.1667, 0.1092], ["N", 0.1667, 0.6667, 0.1227], ["N", 0.3333, 1.0, 0.1227], ["N", 0.1667, 0.1667, 0.1227], ["N", 0.3333, 0.5, 0.1227], ["N", 0.5, 0.8333, 0.1227], ["N", 0.5, 0.3333, 0.1227], ["N", 0.6667, 0.6667, 0.1227], ["N", 0.8333, 1.0, 0.1227], ["N", 0.6667, 0.1667, 0.1227], ["N", 0.8333, 0.5, 0.1227], ["N", 0.0, 0.8333, 0.1227], ["N", 1.0, 0.3333, 0.1227], ["Ga", 0.1667, 0.6667, 0.1638], ["Ga", 0.3333, 1.0, 0.1638], ["Ga", 0.1667, 0.1667, 0.1638], ["Ga", 0.3333, 0.5, 0.1638], ["Ga", 0.5, 0.8333, 0.1638], ["Ga", 0.5, 0.3333, 0.1638], ["Ga", 0.6667, 0.6667, 0.1638], ["Ga", 0.8333, 1.0, 0.1638], ["Ga", 0.6667, 0.1667, 0.1638], ["Ga", 0.8333, 0.5, 0.1638], ["Ga", 0.0, 0.8333, 0.1638], ["Ga", 1.0, 0.3333, 0.1638], ["N", 0.0, 0.5, 0.1773], ["N", 0.1667, 0.8333, 0.1773], ["N", 0.0, 0.0, 0.1773], ["N", 0.1667, 0.3333, 0.1773], ["N", 0.3333, 0.6667, 0.1773], ["N", 0.3333, 0.1667, 0.1773], ["N", 0.5, 0.5, 0.1773], ["N", 0.6667, 0.8333, 0.1773], ["N", 0.5, 0.0, 0.1773], ["N", 0.6667, 0.3333, 0.1773], ["N", 0.8333, 0.6667, 0.1773], ["N", 0.8333, 0.1667, 0.1773], ["Ga", 0.0, 0.5, 0.2184], ["Ga", 0.1667, 0.8333, 0.2184], ["Ga", 0.0, 0.0, 0.2184], ["Ga", 0.1667, 0.3333, 0.2184], ["Ga", 0.3333, 0.6667, 0.2184], ["Ga", 0.3333, 0.1667, 0.2184], ["Ga", 0.5, 0.5, 0.2184], ["Ga", 0.6667, 0.8333, 0.2184], ["Ga", 0.5, 0.0, 0.2184], ["Ga", 0.6667, 0.3333, 0.2184], ["Ga", 0.8333, 0.6667, 0.2184], ["Ga", 0.8333, 0.1667, 0.2184], ["N", 0.1667, 0.6667, 0.2319], ["N", 0.3333, 1.0, 0.2319], ["N", 0.1667, 0.1667, 0.2319], ["N", 0.3333, 0.5, 0.2319], ["N", 0.5, 0.8333, 0.2319], ["N", 0.5, 0.3333, 0.2319], ["N", 0.6667, 0.6667, 0.2319], ["N", 0.8333, 1.0, 0.2319], ["N", 0.6667, 0.1667, 0.2319], ["N", 0.8333, 0.5, 0.2319], ["N", 0.0, 0.8333, 0.2319], ["N", 1.0, 0.3333, 0.2319], ["H", 0.3333, 1.0, 0.2533], ["H", 0.1667, 0.1667, 0.2533], ["H", 0.3333, 0.5, 0.2533], ["H", 0.5, 0.8333, 0.2533], ["H", 0.6667, 0.6667, 0.2533], ["H", 0.6667, 0.1667, 0.2533], ["H", 0.8333, 0.5, 0.2533], ["H", 0.0, 0.8333, 0.2533], ["H", 1.0, 0.3333, 0.2533], ["O", 0.4573, 0.268, 0.9059], ["Be", 0.9757, 0.0083, 0.7992], ["O", 0.075, 0.5198, 0.8822], ["Be", 0.5631, 0.6768, 0.6806], ["O", 0.0835, 0.799, 0.6881], ["Be", 0.1007, 0.6522, 0.7974], ["O", 0.2704, 0.1034, 0.6247], ["Nb", 0.4118, 0.8026, 0.7153], ["O", 0.1852, 0.8257, 0.9603], ["O", 0.3655, 0.7085, 0.9594], ["O", 0.777, 0.0465, 0.9011], ["Be", 0.8662, 0.2033, 0.8908], ["Nb", 0.0504, 0.2071, 0.9431], ["O", 0.2078, 0.837, 0.6294], ["Be", 0.1296, 0.9645, 0.6869], ["Nb", 0.5376, 0.7118, 0.942], ["Be", 0.0619, 0.1483, 0.8697], ["O", 0.2069, 0.2331, 0.9207], ["O", 0.8507, 0.1843, 0.9608], ["Be", 0.0196, 0.4101, 0.6566], ["O", 0.4404, 0.3453, 0.8071], ["O", 0.5718, 0.0053, 0.8232], ["Nb", 0.8434, 0.0429, 0.645], ["O", 0.1825, 0.8081, 0.8118], ["Be", 0.3897, 0.809, 0.8972], ["Nb", 0.5283, 0.3508, 0.7646], ["O", 0.174, 0.592, 0.7776], ["Be", 0.0694, 0.9321, 0.8936], ["Be", 0.1614, 0.4897, 0.7999], ["O", 0.5482, 0.2032, 0.7855], ["O", 0.6743, 0.6922, 0.9164], ["O", 0.159, 0.3432, 0.7959], ["Be", 0.265, 0.3216, 0.8925], ["O", 0.7712, 0.7112, 0.7739], ["O", 0.0167, 0.2155, 0.7268], ["Nb", 0.6689, 0.8963, 0.8237], ["O", 0.6573, 0.2762, 0.9633], ["O", 0.8407, 0.5105, 0.6813], ["O", 0.2892, 0.8379, 0.9144], ["O", 0.3486, 0.7848, 0.6756], ["Be", 0.8213, 0.9585, 0.8825], ["O", 0.8955, 0.6666, 0.7319], ["Be", 0.1522, 0.1306, 0.6358], ["O", 0.6772, 0.3358, 0.6298], ["O", 0.4958, 0.5502, 0.9621], ["O", 0.4664, 0.9922, 0.7193], ["O", 0.484, 0.0535, 0.6282], ["Nb", 0.5717, 0.2165, 0.889], ["Be", 0.3346, 0.8403, 0.95], ["Be", 0.3291, 0.016, 0.6403], ["O", 0.1234, 0.5473, 0.8257], ["O", 0.3771, 0.1637, 0.9574], ["Nb", 0.2239, 0.5674, 0.8595], ["O", 0.4118, 0.5653, 0.6733], ["Be", 0.2858, 0.9516, 0.891], ["O", 0.5801, 0.7307, 0.8042], ["Nb", 0.8165, 0.6553, 0.9268], ["O", 0.4655, 0.9796, 0.9638], ["Be", 0.9733, 0.9867, 0.7375], ["O", 0.2155, 0.0104, 0.9132], ["O", 0.4483, 0.7175, 0.7447], ["O", 0.5058, 0.5257, 0.7629], ["Nb", 0.2131, 0.6862, 0.6497], ["O", 0.5229, 0.4888, 0.6278], ["O", 0.116, 0.1044, 0.8186], ["O", 0.9799, 0.9984, 0.8828], ["O", 0.0853, 0.0275, 0.7138], ["Nb", 0.0659, 0.1767, 0.6918], ["O", 0.3332, 0.0844, 0.8262], ["O", 0.1487, 0.8943, 0.8679], ["O", 0.946, 0.4667, 0.9603], ["O", 0.3173, 0.0422, 0.6756], ["Be", 0.5095, 0.1294, 0.9519], ["O", 0.3244, 0.6517, 0.6266], ["O", 0.6677, 0.844, 0.9641], ["O", 0.1575, 0.3482, 0.9662], ["Be", 0.393, 0.5604, 0.7509], ["O", 0.2347, 0.4573, 0.7436], ["Nb", 0.0049, 0.6253, 0.7059], ["O", 0.9971, 0.2429, 0.8715], ["Nb", 0.5204, 0.1424, 0.822], ["O", 0.5868, 0.8065, 0.697], ["Be", 0.8138, 0.7377, 0.7428], ["O", 0.6277, 0.1768, 0.6747], ["Be", 0.3096, 0.1636, 0.927], ["Be", 0.618, 0.6592, 0.7806], ["Be", 0.635, 0.0011, 0.9149], ["Be", 0.7444, 0.8893, 0.7052], ["O", 0.5075, 0.2652, 0.7281], ["Be", 0.6303, 0.179, 0.6407], ["Nb", 0.8158, 0.3256, 0.9376], ["O", 0.984, 0.5033, 0.7379], ["O", 0.8285, 0.6751, 0.9643], ["Nb", 0.4822, 0.1494, 0.6963], ["O", 0.0875, 0.0509, 0.6642], ["O", 0.2288, 0.3122, 0.6299], ["O", 0.7173, 0.8741, 0.6287], ["O", 0.9972, 0.7886, 0.9143], ["O", 0.8352, 0.0099, 0.6837], ["O", 0.768, 0.4718, 0.9213], ["O", 0.3024, 0.2501, 0.7572], ["Be", 0.8883, 0.5502, 0.7573], ["O", 0.6167, 0.2792, 0.8491], ["O", 0.0185, 0.0592, 0.7668], ["Nb", 0.1436, 0.9272, 0.8291], ["O", 0.0381, 0.4987, 0.6292], ["O", 0.439, 0.0407, 0.8767], ["O", 0.8226, 0.8683, 0.7291], ["O", 0.955, 0.628, 0.786], ["O", 0.2156, 0.6937, 0.7234], ["O", 0.2519, 0.3043, 0.689], ["O", 0.9655, 0.8571, 0.8101], ["Nb", 0.3848, 0.404, 0.6577], ["Be", 0.0778, 0.3846, 0.8923], ["O", 0.0053, 0.0429, 0.962], ["O", 0.2464, 0.4485, 0.8911], ["Nb", 0.1503, 0.2648, 0.7588], ["O", 0.2313, 0.2294, 0.8652], ["O", 0.3606, 0.7472, 0.8676], ["O", 0.595, 0.1194, 0.9231], ["O", 0.981, 0.3057, 0.9192], ["O", 0.7179, 0.8715, 0.859], ["O", 0.9981, 0.0789, 0.6205], ["O", 0.7817, 0.2877, 0.8942], ["O", 0.6715, 0.6312, 0.6753], ["O", 0.7663, 0.1439, 0.6276], ["O", 0.7133, 0.4493, 0.762], ["Nb", 0.711, 0.5088, 0.6558], ["Be", 0.1489, 0.5572, 0.7462], ["Nb", 0.276, 0.2975, 0.8255], ["O", 0.3118, 0.4701, 0.8379], ["Be", 0.8932, 0.7217, 0.7917], ["O", 0.8337, 0.0058, 0.8071], ["O", 0.507, 0.3417, 0.6722], ["O", 0.0935, 0.5403, 0.6777], ["Be", 0.1597, 0.8572, 0.9295], ["O", 0.5239, 0.8405, 0.9139], ["O", 0.9912, 0.2573, 0.6631], ["O", 0.8242, 0.6326, 0.6283]]}, "definitions": "The barrier for holes is the channel's valence edge less the insulator's, and that for electrons is the insulator's conduction edge less the channel's. By our own rule, the glass's valence edge passes over one filled level for every 20 anions, which in oxides usually puts it 0.2 to 0.7 eV under the highest, and with nitrogen can put it further. Its conduction edge passes over up to as many empty levels that are spread over fewer than ten atoms.", "run_times": ["r²SCAN and HSE06 on the channel's crystal (4 atoms): 11 s on 16 vCPUs (Intel Xeon).", "melt, quench and vibrations of the glass with PET-MAD, 6 runs (117 atoms): 2,895 to 3,634 s each on 4 vCPUs (AMD EPYC).", "r²SCAN relaxation of the glass in the DFT code, 6 runs (117 atoms): 125 to 491 s each on 16 vCPUs (AMD EPYC).", "levels of the glass in the DFT code, once with HSE06 and twice with dielectric-dependent PBE0, 6 runs (117 atoms): 231 to 994 s each on 16 vCPUs (AMD EPYC, Intel Xeon).", "melt and quench of the insulator on the channel with PET-MAD, 10 runs (307 atoms): 1,601 to 3,157 s each on 16 vCPUs (AMD EPYC).", "r²SCAN relaxation of the stack in the DFT code, 10 runs (397 atoms): 401 to 808 s each on 16 vCPUs (AMD EPYC)."]}